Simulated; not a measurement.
{"formula": "YTa3O9", "space_group": "P1", "property": "relaxed structure and formation energy", "method": {"name": "r²SCAN", "program": "dft", "known_error": "On oxides and halides in our tests, it missed measured formation enthalpies by 0.07 eV per atom and volumes by 1% on average. Its competing phases and elements may have used any of our builds. Put on one zero, their energies agreed within 0.13 meV per atom in nine of ten, but about one magnetic run in fifty ended in another state."}, "notes": ["A learned potential took the relaxation's first steps, and DFT finished it. No distortion of lower symmetry was looked for, except any that an order of spins or orbitals brings, so the crystal may be unstable against one.", "The values with spin–orbit coupling rest on a further run, with no atom moved. All the others leave it out.", "The hull is built from a list of measured and predicted phases of these elements, in the same method. Most of those were relaxed by a learned potential and then loosely by DFT, which in a few left the potential's cell as it was.", "In our tests the cohesive energies of 22 transition metals missed by 0.4 eV per atom on average, and a compound carries its elements' errors in proportion.", "A label such as Y1 counts that element's sites, in the structure's order.", "The formation energy is relative to hcp Y (ferromagnetic in r²SCAN, unlike the real metal; the moments lower that metal by about 40 meV per Y atom), bcc Ta and O₂ molecules.", "In a wide-gap oxide of Ti, V, Nb, Ta, Mo or W, the gap in r²SCAN is typically 0 to 15% below the measured edge of absorption, by our tests."], "values": {"formation_energy_eV_per_atom": -3.266, "energy_above_hull_meV_per_atom": 46, "cohesive_energy_eV_per_atom": 7.39, "band_gap_eV": 3.49, "gap_is_direct": true, "least_direct_gap_eV": 3.49, "density_g_per_cm3": 7.3, "volume_Å3_per_atom": 13.58, "magnetic_order": "none", "formation_energy_with_spin_orbit_eV_per_atom": -3.262, "band_gap_with_spin_orbit_eV": 3.43, "least_direct_gap_with_spin_orbit_eV": 3.43, "dimensions_of_bonding": 3, "is_polar": true, "nearest_neighbours_Å": {"Ta–O": 1.88, "Y–O": 2.3}, "neighbours": {"Y1": "9 O (8 at 2.33 to 2.58 and 1 at 2.97 Å) [3 more O at 3.16 to 3.24 Å]", "Y2": "8 O at 2.30 to 2.47 Å [3 more O at 3.12 to 3.19 Å]", "Ta1, Ta2, Ta3, Ta4, Ta5 and Ta6": "6 O at 1.88 to 2.16 Å [TaO₆ octahedron, uneven bonds, angles 77 to 107°]", "O1, O7, O9, O12 and O13": "2 Ta at 1.88 to 1.94 Å (160 to 177° apart)", "O2, O5 and O11": "2 Ta at 2.02 to 2.16 Å and 2 Y at 2.31 to 2.44 Å", "O3, O4, O6, O8, O10, O14, O16, O17 and O18": "2 Ta at 1.88 to 2.06 Å (150 to 169° apart) and 1 Y at 2.36 to 2.58 Å", "O15": "2 Ta at 2.03 and 2.07 Å (156° apart) and 2 Y at 2.30 and 2.97 Å"}, "shortest_distances_of_other_pairs_Å": {"Y–Ta": 3.26, "Ta–Ta": 3.75, "Y–Y": 3.79}, "lowest_mixture_of_other_formulas": [{"formula": "YTa7O19", "space_group": "P-6c2", "share_of_atoms": 0.692, "formation_energy_eV_per_atom": -3.201, "structure_is_from": "the Materials Project"}, {"formula": "YTaO4", "space_group": "P2/c", "share_of_atoms": 0.308, "formation_energy_eV_per_atom": -3.563, "structure_is_from": "the Materials Project"}], "energy_above_that_mixture_meV_per_atom": 46}, "structure": {"cell": {"a": 5.415, "b": 8.718, "c": 8.772, "alpha": 66.35, "beta": 72.02, "gamma": 72.33}, "sites": [["Y", "1a", 0, 0, 0], ["Y", "1a", 0.3315, 0.3256, 0.0008], ["Ta", "1a", 0.0809, 0.6015, 0.2539], ["Ta", "1a", 0.2448, 0.77, 0.7521], ["Ta", "1a", 0.4, 0.9308, 0.2701], ["Ta", "1a", 0.5833, 0.1103, 0.737], ["Ta", "1a", 0.7252, 0.2799, 0.2524], ["Ta", "1a", 0.8971, 0.452, 0.741], ["O", "1a", 0.011, 0.5223, 0.5004], ["O", "1a", 0.0637, 0.1196, 0.1872], ["O", "1a", 0.1182, 0.5656, 0.7926], ["O", "1a", 0.1219, 0.7132, 0.0014], ["O", "1a", 0.1896, 0.2438, 0.8113], ["O", "1a", 0.2336, 0.8036, 0.2113], ["O", "1a", 0.2676, 0.8567, 0.5075], ["O", "1a", 0.3841, 0.9445, 0.7834], ["O", "1a", 0.4327, 0.4721, 0.2425], ["O", "1a", 0.4975, 0.1366, 0.2618], ["O", "1a", 0.5501, 0.0528, 0.0021], ["O", "1a", 0.5971, 0.6412, 0.7435], ["O", "1a", 0.6628, 0.1905, 0.4962], ["O", "1a", 0.6677, 0.3165, 0.741], ["O", "1a", 0.7405, 0.3536, 0.999], ["O", "1a", 0.7431, 0.7902, 0.2576], ["O", "1a", 0.9167, 0.9646, 0.7592], ["O", "1a", 0.9763, 0.425, 0.2169]], "relaxed_in": "r²SCAN", "before_relaxation": {"source": "a calculated one from the Alexandria database", "space_group": "P1", "cell": {"a": 5.468, "b": 8.807, "c": 8.845, "alpha": 66.41, "beta": 72.07, "gamma": 72.35}, "sites": [["Y", "1a", 0, 0, 0], ["Y", "1a", 0.3296, 0.3265, 0.0004], ["Ta", "1a", 0.0796, 0.6033, 0.2548], ["Ta", "1a", 0.2439, 0.7713, 0.7516], ["Ta", "1a", 0.3998, 0.9335, 0.2691], ["Ta", "1a", 0.5819, 0.1118, 0.7368], ["Ta", "1a", 0.7239, 0.2826, 0.2519], ["Ta", "1a", 0.8945, 0.4536, 0.742], ["O", "1a", 0.0051, 0.5253, 0.5012], ["O", "1a", 0.0625, 0.1229, 0.1862], ["O", "1a", 0.1154, 0.5686, 0.7916], ["O", "1a", 0.1271, 0.7144, 0.0017], ["O", "1a", 0.1869, 0.2462, 0.8124], ["O", "1a", 0.2289, 0.8061, 0.214], ["O", "1a", 0.2714, 0.8599, 0.5069], ["O", "1a", 0.379, 0.949, 0.781], ["O", "1a", 0.4294, 0.4728, 0.2483], ["O", "1a", 0.4982, 0.1388, 0.2613], ["O", "1a", 0.5493, 0.0547, 0.0019], ["O", "1a", 0.5948, 0.6429, 0.7427], ["O", "1a", 0.6638, 0.1921, 0.4962], ["O", "1a", 0.668, 0.3168, 0.7417], ["O", "1a", 0.7346, 0.3602, 0.9995], ["O", "1a", 0.7409, 0.7916, 0.2559], ["O", "1a", 0.9116, 0.9626, 0.7603], ["O", "1a", 0.9741, 0.4281, 0.2169]]}}, "notes_on_the_results": {"notes": ["Through its 9 O, Y1 shares faces with 2 Ta, and edges with 2 Y and 6 Ta. Through its 8 O, Y2 shares faces with 2 Ta, edges with 2 Y and 4 Ta, and corners with 2 Ta. Through their 6 O, Ta1 and Ta2 each share a face with 1 Y, and corners with 1 Y and 6 Ta (Ta–O–Ta 150 to 173°). Through their 6 O, Ta3 and Ta4 each share a face with 1 Y, edges with 2 Y, and corners with 6 Ta (Ta–O–Ta 146 to 177°). Through their 6 O, Ta5 and Ta6 each share edges with 3 Y, and corners with 6 Ta (Ta–O–Ta 146 to 177°).", "Another structure of this formula, one from the Materials Project in space group P2_1/m, lies 45 meV per atom below the crystal. That structure has a formation energy of −3.311 eV per atom and 12.4 Å³ per atom, and is listed with 26 atoms in its primitive cell. On its own mesh of k-points, that structure's gap is 4.0 eV in r²SCAN.", "No moments survive from a start with parallel spins.", "The band gap is direct, at Γ. The valence bands are as high at the zone-boundary point k = (0.5, 0, 0.5), to within 0.01 eV. Here k is in the reciprocal axes of the conventional cell."]}, "run_times": {"relaxation_and_ground_state": ["The learned potential PET-MAD, first guess at the structure, which DFT may not use (26 atoms): 23 s on 4 vCPUs (AMD EPYC).", "r²SCAN single point, 2 runs (26 atoms): 19 s (36 k-points, spin-polarised) and 35 s (120 k-points) on 16 vCPUs (AMD EPYC).", "r²SCAN single point (26 atoms, 24 k-points): 17 s on 4 vCPUs (AMD EPYC).", "r²SCAN relaxation (26 atoms, 36 k-points, 6 steps): 20 s on 16 vCPUs (AMD EPYC).", "r²SCAN single point with band energies, 3 runs (26 atoms, 36 k-points): from 12 s (bands at 15 k-points) to 46 s (bands at 149 k-points) on 16 vCPUs (AMD EPYC), summing to 89 s.", "r²SCAN+SOC single point with band energies (26 atoms, 24 k-points, bands at 14 k-points): 33 s on 16 vCPUs (AMD EPYC).", "Together these used 55 vCPU-minutes."]}}